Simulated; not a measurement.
{"formula": "TiTa(PO4)3", "space_group": "R3c", "property": "band gap under pressure", "method": {"name": "r²SCAN, from cells of slightly less and more volume with the shape and atoms relaxed, at 0 K", "program": "dft", "known_error": "In our tests of r²SCAN on nine mostly stiff crystals without moments, the gap's dE/d ln V was on average 1.0 eV from the measured one and its dE/dP 7 meV per GPa, though a soft crystal's error per GPa can be many times that."}, "notes": ["The slopes leave out spin–orbit coupling, which can change them.", "The remaining notes are on the crystal's structure and ground state.", "In a wide-gap oxide of Ti, V, Nb, Ta, Mo or W, the gap in r²SCAN is typically 0 to 15% below the measured edge of absorption, by our tests."], "caution": "Some of these results are doubtful; see the notes after them.", "values": {"gap_slope_with_pressure_meV_per_GPa": null, "gap_slope_with_log_volume_eV": null, "least_direct_gap_slope_with_log_volume_eV": null, "hydrostatic_bulk_modulus_GPa": 80.4}, "structure": {"cell": {"a": 8.615, "c": 22.071}, "sites": [["Ti", "6a", 0, 0, 0.002], ["Ta", "6a", 0, 0, 0.2195], ["P", "18b", 0.0071, 0.2853, 0.1095], ["O", "18b", 0.0341, 0.1984, 0.054], ["O", "18b", 0.0286, 0.2011, 0.7679], ["O", "18b", 0.1656, 0.4698, 0.8327], ["O", "18b", 0.1692, 0.4693, 0.1195]], "relaxed_in": "r²SCAN", "starting_structure": "a calculated one from the Materials Project"}, "ground_state": {"method": "r²SCAN", "program": "dft", "energy_above_hull_meV_per_atom": 0, "band_gap_eV": 3.45, "band_gap_with_spin_orbit_eV": 3.45, "magnetic_order": "none"}, "notes_on_the_results": {"notes": ["With 2% less and more volume (steps of 0.02 in ln V), and the shape and atoms relaxed, the pressure changes by +1.30 and −1.92 GPa, which is a bulk modulus of 80.4 GPa. Each 1% of volume changes a by −0.03% and c by 1.06%.", "The r²SCAN gap changes by +42 meV when squeezed and by −53 meV when stretched. Those make no single slope. The squeezed side alone gives a dE/d ln V of −2.11 eV and the stretched side −2.66, and neither counts as a result.", "The least direct gap changes by +42 meV when squeezed and by −52 meV when stretched. Those make no single slope. The squeezed side alone gives a dE/d ln V of −2.08 eV and the stretched side −2.58, and neither counts as a result."]}, "run_times": {"this_property": ["r²SCAN relaxation in a fixed cell, 5 runs (34 atoms, 108 k-points): from 32 s (5 steps) to 49 s (7 steps) on 16 vCPUs (AMD EPYC), summing to 3.2 min.", "r²SCAN single point with band energies, 3 runs (34 atoms, bands at 24 k-points): from 13 s to 14 s (both of those: 25 k-points) on 16 vCPUs (AMD EPYC), summing to 41 s.", "Together these used 63 vCPU-minutes."]}}